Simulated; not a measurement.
{"formula": "Ba2NdMoO6", "space_group": "P-1", "property": "refractive index and optical absorption", "method": {"name": "r²SCAN+U by independent particles, moved to HSE06's gap, without excitons, local fields, phonons or spin–orbit coupling", "program": "our DFT code", "known_error": "We have no test on magnets or with 4f electrons held in the core, and in our tests on 54 other crystals with direct gaps over 1.2 eV, it missed the refractive index measured below the gap by 3% on average."}, "notes": ["In a magnet one shift for all transitions is crude, and those within an ion's own shell, which colour many such crystals, are missing. The 4f electrons of Nd are held in the core, so every transition from or to them is missing, and the real crystal can absorb light below these onsets.", "The onsets share the error of HSE06's gap. In our one test on a magnet of a 4d or 5d metal HSE06's gap was about 2 eV wider than the measured one, and in 44 magnetic insulators of 3d metals it missed by 0.7 eV on average.", "The remaining notes are on the crystal's structure and ground state.", "The crystal's structure is within 0.1 Å of space group C2/m.", "Nd is calculated as trivalent, with its 4f electrons held in the core, so their moment and levels are left out. Its PAW file is pslibrary's, regenerated with an added f projector that was set by agreement with VASP.", "The gap in r²SCAN+U may be too narrow, but a U on Mo or W can also open a gap in a crystal that is really a metal.", "r²SCAN+U can choose the wrong magnetic order, or give one to a crystal that really has none.", "A U can give moments to a compound with one d electron that really has none, as it does the metal SrVO₃, and VO₂, whose ions really pair."], "caution": "Some of these results are doubtful; see the notes after them.", "structure": {"cell": {"a": 6.042, "b": 6.007, "c": 6.081, "alpha": 59.7, "beta": 59.82, "gamma": 88.65}, "sites": [["Ba", "2i", 0.2591, 0.7552, 0.4929], ["Nd", "1a", 0, 0, 0], ["Mo", "1e", 0.5, 0.5, 0], ["O", "2i", 0.2177, 0.6636, 0.055], ["O", "2i", 0.3013, 0.2394, 0.4643], ["O", "2i", 0.3039, 0.2341, -0.0021]], "relaxed_in": "r²SCAN+U (U = 2.7 eV on Mo)", "starting_structure": "a measured one from the Crystallography Open Database"}, "values": {"refractive_index_at_long_wavelengths": 2.2, "electronic_permittivity": 4.82, "refractive_index_at_589_nm": 2.28, "refractive_index_at_589_nm_by_polarisation": {"at 52° from b": 2.26, "at 19° from c": 2.27, "at 28° from a": 2.32}, "birefringence_at_long_wavelengths": 0.055, "birefringence_at_589_nm": 0.068, "abbe_number": null, "onset_of_direct_absorption_at_1_per_μm_eV": 3.08, "onset_above_band_gap_eV": 1.82, "onset_of_direct_absorption_at_10_per_μm_eV": 3.13, "direct_absorption_at_589_nm_per_μm": 0.29, "efficiency_of_an_ideal_solar_cell_0.5_μm_thick_by_direct_absorption_percent": 7.5}, "ground_state": {"method": "r²SCAN+U", "program": "our DFT code", "energy_above_hull_meV_per_atom": 4, "magnetic_order_without_4f_moments": "antiferromagnetic"}, "notes_on_the_results": {"notes": ["Every transition is moved up by 0.33 eV, which makes the least direct gap 1.31 eV, as in HSE06. The band gap in HSE06 is 1.26 eV, and without phonons nothing is absorbed between the two.", "The transition across r²SCAN+U's least direct gap is forbidden or nearly so: its Kane energy 2|p|²/m is under 0.01 eV. No transition at that point up to 3.0 eV higher has a mean Kane energy of 1 eV.", "Direct absorption that is under 1 per μm, but can still matter in a thick piece, begins at the least direct gap of 1.31 eV.", "Some polarisation reaches 1 per μm at 2.87 eV, but from 2.90 to 3.06 eV none does, and only at 3.22 eV do they all. The first polarisation lies at 38° from a and the last at 45° from a, 82° apart. In between, the strongest absorption falls back to 0.16 per μm, at 3.03 eV.", "Up to 8 eV, the mean ε₂, smoothed, has peaks of 1.4 at 3.2 eV and 4.6 at 5.1 eV.", "Light of 589 nm lies above the direct gap, so the index there is the real part of a complex one, which we haven't tested and which can change fast with the wavelength. The mean index rises by 0.0905 from 656 to 486 nm, for an Abbe number of 14.2, which doesn't count, since the crystal absorbs at or near those wavelengths.", "Sunlight (AM1.5G) offers 37.3 mA/cm² above the band gap of 1.26 eV, of which a film 500 nm thick on a mirror, with no reflection at its front, absorbs 8.9 by direct transitions. With only the radiative loss of a perfect absorber with that gap, a film's efficiency would be 7.5%.", "A weaker band lies below the main absorption, and the onset at 1 per μm may be either's.", "HSE06 can hold up moments and open a false gap in a compound of a 4d or 5d metal that is really a metal, as many ruthenates and molybdates are."]}, "run_times": {"this_property": ["Our DFT code, HSE06 single point with band energies, 2 runs (20 atoms, 24 k-points, bands at 6 k-points, spin-polarised): 5.6 to 8.6 min each on 16 vCPUs (AMD EPYC).", "Our DFT code, PBEsol+U single point, 2 runs (20 atoms, 8 k-points, spin-polarised): 12 to 13 s each on 4 vCPUs (AMD EPYC).", "Our DFT code, PBEsol+U search for the lowest filling of the orbitals (20 atoms, 8 k-points, spin-polarised, light settings): 62 s on 4 vCPUs (AMD EPYC).", "Our DFT code, r²SCAN+U single point with independent-particle optics, 2 runs (20 atoms, 126 k-points, spin-polarised): 90 s (1 k-point for the optics, 67 empty bands) and 49 min (105 empty bands) on 16 vCPUs (AMD EPYC).", "Together these used 17 vCPU-hours."]}}